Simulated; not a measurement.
{"formula": "KNiUS3", "space_group": "Cmcm", "property": "orbital make-up of the electronic states", "method": {"name": "r²SCAN, with Löwdin's projections of the states", "program": "our DFT code", "known_error": "In our tests on 61 crystals, our DFT code and VASP agreed within 0.05 eV on a centre and 1 point on a share nine times in ten, but another choice of orbitals often changes a share by 10 to 60% of itself, and typically moves a centre by 0.1 eV, or by 0.3 for an early metal's d and 0.7 for a metal's p."}, "notes": ["Our DFT code projects the states on free atoms' orbitals, made orthogonal by Löwdin's method, and our own script averages over energy, so counts and shares are approximate.", "A shell's centre is the mean energy of the middle 80% of its filled states, over all its element's atoms, and its marks are the means around their 10% and 90% points. Its count includes its share of the bonds, so a formally empty shell has one too.", "Energies are from the Fermi level, and states are counted down to −12 eV, or −17 for K 3p, U 6d and S 3p. A shell may have gaps between its marks, so its centre is a mean and needn't be a level. Weight in a distant band can pull a mark far out, and the centre too.", "In reality the 5f states of U are much changed by spin–orbit coupling and by correlation, which are left out, so their figures are only a rough guide.", "Densities of states are of both spins, and are converged to about 5%, except beside narrow peaks and in dips. Those at the Fermi level are averaged over about 0.1 eV, so beside a steep edge they take in its tail.", "The empty d shell of K isn't projected on, though those of Ca, Sr and Ba are. So the other atoms' figures take in part of that weight, and can read up to about a fifth higher than they would beside one of those three.", "The rest of the states lies in shells that aren't named, such as most elements' outer s, or in no orbital, as between the atoms. Most metals' empty p shells aren't projected on, so their neighbours' counts and shares take in part of that weight.", "The d shell of U is wide enough to take in part of the neighbours' states, so its weight in the filled states and at the Fermi level can be too high.", "The remaining notes are on the crystal's structure and ground state.", "A partly filled 5f shell has several states in r²SCAN, and a calculation can end in one that is up to 0.1 eV per atom above the lowest, with another gap and another ranking of the magnetic orders.", "The ground state's moments on uranium are the spins alone, without the orbital moments that spin–orbit coupling brings. The real moments on uranium, and their order, may be quite different, or they may vanish.", "r²SCAN puts the filled 5f levels of uranium too high and the empty ones too low, which can close a gap, and then makes its magnetic order unreliable.", "Without a U, r²SCAN can turn an insulating sulfide or selenide with moments into a metal, as r²SCAN did GaV₄S₈ in our tests, though most such metals had no gap in HSE06 either.", "r²SCAN can give a metal moments that are too large, or that the real one lacks, and can choose the wrong order."], "caution": "The crystal's structure or ground state is in some doubt; see the notes after the results.", "values": {"filled_shells": {"K 3p": {"electrons_per_atom": 6.0, "centre_eV": -14.42, "lower_mark_eV": -14.6, "upper_mark_eV": -14.1}, "Ni 3d": {"electrons_per_atom": 8.7, "centre_eV": -1.77, "lower_mark_eV": -4.1, "upper_mark_eV": -0.6}, "U 6d": {"electrons_per_atom": 2.6, "centre_eV": null, "lower_mark_eV": null, "upper_mark_eV": -1.3}, "U 5f": {"electrons_per_atom": 2.9, "centre_eV": -1.01, "lower_mark_eV": -3.4, "upper_mark_eV": -0.2}, "S 3p": {"electrons_per_atom": 4.6, "centre_eV": -3.7, "lower_mark_eV": -5.2, "upper_mark_eV": -1.8}}, "states_at_the_fermi_level_per_eV_per_atom": 0.26, "mean_states_per_eV_per_atom_in_ranges_from_the_fermi_level": {"−1.5 to 0 eV": 0.92, "−0.3 to 0 eV": 0.44, "0 to 0.3 eV": 0.31, "0 to 1.5 eV": 0.71}, "shares_at_the_fermi_level_percent": {"U 5f": 55, "Ni 3d": 26, "S 3p": 11, "U 6d": 5, "the rest": 3}, "states_at_the_fermi_level_per_eV_per_atom_of_its_element": {"Ni 3d": 0.42, "U 6d": 0.076, "U 5f": 0.87, "S 3p": 0.059}}, "structure": {"cell": {"a": 3.902, "b": 13.905, "c": 10.216}, "sites": [["K", "4c", 0, 0.2579, 0.25], ["Ni", "4c", 0, 0.5296, 0.25], ["U", "4a", 0, 0, 0], ["S", "4c", 0, 0.9429, 0.25], ["S", "8f", 0, 0.3768, 0.5687]], "relaxed_in": "r²SCAN", "starting_structure": "a calculated one from the Open Quantum Materials Database"}, "ground_state": {"method": "r²SCAN", "program": "our DFT code", "energy_above_hull_meV_per_atom": 0, "magnetic_order": "ferrimagnetic", "kind_of_order_is_decided_in_this_method": false}, "notes_on_the_results": {"notes": ["Part of U 6d lies far down, among the s bands, which pull its lower mark down to −13.4 eV, and can pull its centre too, which comes out at −5.17 eV, so neither is given as a value.", "Within 1.5 eV of the Fermi level the density of states, per eV and atom and averaged over about 0.1 eV, is highest (1.85) at −1.00 eV. It stays above half of that from −1.18 to −0.83 eV. Within 1.5 eV of the Fermi level it is lowest (0.26) at the Fermi level.", "The remaining notes are on the crystal's structure and ground state.", "The magnetic order is undecided, since the lowest states are too close to rank with confidence."]}, "run_times": {"this_property": ["Our DFT code, r²SCAN single point with density of states (12 atoms, 400 k-points, 2,268-point k-mesh for the density of states, spin-polarised): 2.4 min on 16 vCPUs (AMD EPYC)."]}}